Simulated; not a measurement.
{"formula": "Pd3Pt3Zn", "space_group": "P6_3/m", "property": "electric field gradients and quadrupole couplings", "method": {"name": "r²SCAN", "program": "our DFT code", "known_error": "These runs use our DFT code's usual PAW data, as the ground state did."}, "notes": ["The gradients are for atoms at rest. Vzz is the tensor's principal value of largest size. A coupling is the size of eQVzz/h, for the isotope's tabulated quadrupole moment Q (Stone, IAEA, INDC(NDS)-0833, 2021).", "Spin–orbit coupling is left out, which can move the gradients at and beside Pt. In our tests it moved some heavy elements' by next to nothing, and Bi's in Bi₂Se₃ by over half.", "We haven't compared a gradient at Pt with measurement, so the known error doesn't cover it.", "The gradients are those of the magnetic state, whose order, uneven filling of the orbitals or slight distortion can give a site a gradient or an asymmetry that the structure's symmetry forbids. Where it makes a site's atoms differ, the largest is given. An NQR line leaves out the hyperfine field of that order, which would split it."], "caution": "Some of these results are doubtful; see the notes after them.", "values": {"sites": {"Pd": {"Vzz_1e21_V_per_m2": 1.44, "asymmetry": 0.56, "isotope": "105Pd", "quadrupole_coupling_size_MHz": 23.0, "highest_NQR_line_MHz": 6.55}, "Pt": {"Vzz_1e21_V_per_m2": 2.15, "asymmetry": 0.84, "Vzz_axis": "at right angles to c (along its bonds to Pt and Zn)"}, "Zn": {"Vzz_1e21_V_per_m2": 2.22, "asymmetry": 0.0, "isotope": "67Zn", "quadrupole_coupling_size_MHz": 6.56, "highest_NQR_line_MHz": 1.97}}}, "structure": {"cell": {"a": 7.262, "c": 4.578}, "sites": [["Pd", "6h", 0.4731, 0.0909, 0.25], ["Pt", "6h", 0.0472, 0.8061, 0.25], ["Zn", "2c", "1/3", "2/3", 0.25]], "relaxed_in": "r²SCAN", "starting_structure": "a calculated one from the Alexandria database"}, "ground_state": {"method": "r²SCAN", "program": "our DFT code", "energy_above_hull_meV_per_atom": 64, "magnetic_order": "ferromagnetic", "kind_of_order_is_decided_in_this_method": false}, "notes_on_the_results": {"notes": ["At Pt, a coarser mesh of k-points changes the gradient by 5%.", "By Löwdin's projections in our DFT code, Pt's d orbitals hold 9.02 electrons, and dxy + dx²−y² − (dxz + dyz)/2 − dz² is −0.04, with z along the axis of Vzz. These counts move charge from anions to cations, so they compare only between sites with like neighbours, and to about 0.03 electron. A positive imbalance makes Vzz more positive, but uneven p orbitals, which aren't counted, often outweigh it.", "The gradient at Pd and Pt is what is left of large parts that cancel. In our repeats of gradients over 0.3 × 10²¹ V/m² that passed our other checks, our DFT code's and VASP's sizes differed by over a quarter at 3 of 36 sites of Pd.", "At Pd and Zn, a coarser mesh of k-points may change the gradient by up to a quarter, or by 0.04 × 10²¹ V/m² where it is small.", "Where the asymmetry is near 1, Vzz's sign and axis say little.", "The remaining notes are on the crystal's structure and ground state.", "The magnetic order is undecided, since the lowest states are too close to rank with confidence. DFT often gives a metal weak moments that the real one lacks, so this one's may not be real.", "The moments vanish in a run with spin–orbit coupling, so the magnetic order that is given may exist only without it."]}, "run_times": {"this_property": ["Our DFT code, r²SCAN single point with electric field gradients (14 atoms, 1,050 k-points, spin-polarised): 2.0 min on 16 vCPUs (Intel Xeon).", "Our DFT code, r²SCAN single point with electric field gradients on a coarser k-mesh as a check (14 atoms, 539 k-points, spin-polarised): 32 s on 16 vCPUs (Intel Xeon).", "Our DFT code, r²SCAN single point (14 atoms, 539 k-points, spin-polarised): 63 s on 16 vCPUs (Intel Xeon).", "Together these used 58 vCPU-minutes."]}}